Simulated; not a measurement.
{"formula": "V4WMo5", "space_group": "P4/mmm", "property": "orbital make-up of the electronic states", "method": {"name": "r²SCAN, with Löwdin's projections of the states", "program": "our DFT code", "known_error": "In our tests on 61 crystals, our DFT code and VASP agreed within 0.05 eV on a centre and 1 point on a share nine times in ten, but another choice of orbitals often changes a share by 10 to 60% of itself, and typically moves a centre by 0.1 eV, or by 0.3 for an early metal's d and 0.7 for a metal's p."}, "notes": ["Our DFT code projects the states on free atoms' orbitals, made orthogonal by Löwdin's method, and our own script averages over energy, so counts and shares are approximate.", "A shell's centre is the mean energy of the middle 80% of its filled states, over all its element's atoms, and its marks are the means around their 10% and 90% points. Its count includes its share of the bonds, so a formally empty shell has one too.", "Energies are from the Fermi level, and states are counted down to −17 eV. A shell may have gaps between its marks, so its centre is a mean and needn't be a level. Weight in a distant band can pull a mark far out, and the centre too.", "Densities of states are of both spins, and are converged to about 5%, except beside narrow peaks and in dips. Those at the Fermi level are averaged over about 0.1 eV, so beside a steep edge they take in its tail.", "The rest of the states lies in shells that aren't named, such as most elements' outer s, or in no orbital, as between the atoms. Most metals' empty p shells aren't projected on, so their neighbours' counts and shares take in part of that weight.", "These states are calculated without spin–orbit coupling, which would split W 5d."], "values": {"filled_shells": {"V 3d": {"electrons_per_atom": 3.9, "centre_eV": -1.65, "lower_mark_eV": -3.5, "upper_mark_eV": -0.4}, "W 5d": {"electrons_per_atom": 4.9, "centre_eV": -2.86, "lower_mark_eV": -4.7, "upper_mark_eV": -0.9}, "Mo 4d": {"electrons_per_atom": 5.3, "centre_eV": -2.29, "lower_mark_eV": -4.1, "upper_mark_eV": -0.7}}, "states_at_the_fermi_level_per_eV_per_atom": 0.55, "mean_states_per_eV_per_atom_in_ranges_from_the_fermi_level": {"−1.5 to 0 eV": 1.27, "−0.3 to 0 eV": 0.7, "0 to 0.3 eV": 0.51, "0 to 1.5 eV": 0.63}, "shares_at_the_fermi_level_percent": {"V 3d": 39, "Mo 4d": 36, "W 5d": 5, "the rest": 20}, "states_at_the_fermi_level_per_eV_per_atom_of_its_element": {"V 3d": 0.53, "W 5d": 0.26, "Mo 4d": 0.4}}, "structure": {"cell": {"a": 3.083, "c": 15.363}, "sites": [["V", "2g", 0, 0, 0.2032], ["V", "2g", 0, 0, 0.401], ["W", "1a", 0, 0, 0], ["Mo", "1d", 0.5, 0.5, 0.5], ["Mo", "2h", 0.5, 0.5, 0.1038], ["Mo", "2h", 0.5, 0.5, 0.302]], "relaxed_in": "r²SCAN", "starting_structure": "a calculated one from the Alexandria database"}, "ground_state": {"method": "r²SCAN", "program": "our DFT code", "energy_above_hull_meV_per_atom": 12, "magnetic_order": "none"}, "notes_on_the_results": {"notes": ["Within 1.5 eV of the Fermi level the density of states, per eV and atom and averaged over about 0.1 eV, is highest (1.57) at −0.95 eV. Within 1.5 eV of the Fermi level it is lowest (0.42) at +0.35 eV."]}, "run_times": {"this_property": ["Our DFT code, r²SCAN single point with density of states (10 atoms, 432 k-points, 2,205-point k-mesh for the density of states): 20 s on 16 vCPUs (AMD EPYC)."]}}